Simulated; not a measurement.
{"formula": "V3BrCl7", "space_group": "Cm", "property": "electric field gradients and quadrupole couplings", "method": {"name": "r²SCAN+U+rVV10 (U = 1 eV on V)", "program": "dft", "known_error": "In our tests on 74 crystals, none a known magnet or with a U, 83 quadrupole couplings lay typically 10% from the measured ones, but small ones can be far off, and in four salts with nearly degenerate d orbitals Fe's Mössbauer splittings were mostly 1.6 to 3 times too large."}, "notes": ["The gradients are for atoms at rest. Vzz is the tensor's principal value of largest size. A coupling is the size of eQVzz/h, for the isotope's tabulated quadrupole moment Q (Stone, IAEA, INDC(NDS)-0833, 2021). A site's number counts its element's sites in the structure's order.", "The gradients are those of the magnetic state, whose order, uneven filling of the orbitals or slight distortion can give a site a gradient or an asymmetry that the structure's symmetry forbids. Where it makes a site's atoms differ, the largest is given. An NQR line leaves out the hyperfine field of that order, which would split it.", "The remaining notes are on the crystal's structure and ground state.", "In our tests on five chlorides and bromides, the gap in r²SCAN with a U was up to 1.5 eV too narrow.", "r²SCAN+U+rVV10 can choose the wrong magnetic order, or give one to a crystal that really has none."], "caution": "Some of these results are doubtful; see the notes after them.", "structure": {"cell": {"a": 12.439, "b": 7.142, "c": 8.415, "beta": 136.46}, "sites": [["V", "2a", 0, 0, 0], ["V", "4b", 0.248, 0.2484, -0.0001], ["Br", "2a", 0.6984, 0, 0.7289], ["Cl", "2a", 0.2125, 0, 0.7753], ["Cl", "2a", 0.2857, 0, 0.2437], ["Cl", "2a", 0.7842, 0, 0.2236], ["Cl", "4b", 0.0151, 0.2408, 0.221], ["Cl", "4b", 0.4809, 0.2589, 0.7762]], "relaxed_in": "r²SCAN+U+rVV10 (U = 1 eV on V)", "starting_structure": "a calculated one from the Alexandria database"}, "values": {"sites": {"V1": {"Vzz_1e21_V_per_m2": 1.42, "asymmetry": 0.48, "isotope": "51V", "quadrupole_coupling_size_MHz": 1.78, "highest_NQR_line_MHz": 0.372}, "V2": {"Vzz_1e21_V_per_m2": -4.75, "asymmetry": 0.5, "isotope": "51V", "quadrupole_coupling_size_MHz": 5.98, "highest_NQR_line_MHz": 1.25}, "Br": {"Vzz_1e21_V_per_m2": -4.82, "asymmetry": 0.31, "isotope": "79Br", "quadrupole_coupling_size_MHz": 35.9, "highest_NQR_line_MHz": 18.3}, "Cl1": {"Vzz_1e21_V_per_m2": -9.48, "asymmetry": 0.5, "Vzz_axis": "at 89° to its shortest bond (to V)", "isotope": "35Cl", "quadrupole_coupling_size_MHz": 18.7, "highest_NQR_line_MHz": 9.75}, "Cl2": {"Vzz_1e21_V_per_m2": -3.13, "asymmetry": 0.5, "Vzz_axis": "at 67° to its shortest bond (to V)", "isotope": "35Cl", "quadrupole_coupling_size_MHz": 6.19, "highest_NQR_line_MHz": 3.22}, "Cl3": {"Vzz_1e21_V_per_m2": -9.65, "asymmetry": 0.54, "Vzz_axis": "at 89° to its shortest bond (to V)", "isotope": "35Cl", "quadrupole_coupling_size_MHz": 19.1, "highest_NQR_line_MHz": 9.99}, "Cl4": {"Vzz_1e21_V_per_m2": -7.01, "asymmetry": 0.93, "Vzz_axis": "at 89° to its shortest bond (to V)", "isotope": "35Cl", "quadrupole_coupling_size_MHz": 13.9, "highest_NQR_line_MHz": 7.86}, "Cl5": {"Vzz_1e21_V_per_m2": -6.81, "asymmetry": 0.88, "Vzz_axis": "at 89° to its shortest bond (to V)", "isotope": "35Cl", "quadrupole_coupling_size_MHz": 13.5, "highest_NQR_line_MHz": 7.54}}}, "ground_state": {"method": "r²SCAN+U+rVV10", "program": "dft", "energy_above_hull_meV_per_atom": 12, "magnetic_order": "ferromagnetic", "kind_of_order_is_decided_in_this_method": false}, "notes_on_the_results": {"notes": ["By Löwdin's projections, Cl1's p orbital along the axis of Vzz holds 1.89 electrons, and the two across it 1.77 each on average; Cl3's p orbital along the axis of Vzz holds 1.90 electrons, and the two across it 1.77 each on average; Cl4's p orbital along the axis of Vzz holds 1.89 electrons, and the two across it 1.79 each on average. These counts move charge from anions to cations, so they compare only between sites with like neighbours, and to about 0.03 electron. In our tests an imbalance of under 0.2 electron followed the gradient poorly.", "Where the asymmetry is near 1, Vzz's sign and axis say little.", "The remaining notes are on the crystal's structure and ground state.", "The magnetic order is undecided, since the lowest states are too close to rank with confidence.", "The electrons with a U may settle in several states, and this is the lowest that a search found in this cell."]}, "run_times": {"this_property": ["r²SCAN+U+rVV10 single point with electric field gradients (11 atoms, 360 k-points, spin-polarised): 2.2 min on 16 vCPUs (Intel Xeon).", "r²SCAN+U+rVV10 single point (11 atoms, 360 k-points, spin-polarised): 2.6 min on 16 vCPUs (Intel Xeon).", "Together these used 77 vCPU-minutes."]}}